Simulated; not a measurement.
{"formula": "CaLaGa3S7", "space_group": "P2_1", "property": "large polarons", "method": {"name": "r²SCAN, by Fröhlich's model and Feynman's solution of it, from the band masses, the Born charges and the vibrations at Γ", "program": "dft", "known_error": "In our tests on six simple semiconductors and halides, the electrons' coupling lay within 20% of the value that follows from measurements in five (listed by Devreese, arXiv:cond-mat/0004497) and was half of it in CuCl (whose measured phonon we took from memory), and holes, edges of d or f bands and compounds of Pb, Bi or Po weren't tested."}, "notes": ["Masses are in electron masses, at the polar phonons' energy from each band edge, and α is the Fröhlich coupling. The model leaves out short-range forces, which can trap a carrier whatever its α.", "Here k is in the reciprocal vectors of the cell that is given.", "The remaining notes are on the crystal's structure and ground state.", "The gap in r²SCAN is typically 20 to 30% too narrow, by our tests."], "values": {"electron_frohlich_coupling": 1.97, "electron_polaron_binding_meV": 59, "electron_polaron_mass_m_e": 0.97, "hole_frohlich_coupling": 2.42, "hole_polaron_binding_meV": 72, "hole_polaron_mass_m_e": 1.8, "mean_longitudinal_polar_phonon_meV": 29}, "structure": {"cell": {"a": 6.238, "b": 9.572, "c": 9.63, "beta": 88.98}, "sites": [["Ca", "2a", 0.0386, 0, 0.4218], ["La", "2a", -0.0022, 0.2984, 0.1021], ["Ga", "2a", 0.4534, 0.4969, 0.8986], ["Ga", "2a", 0.4632, 0.7924, 0.5996], ["Ga", "2a", 0.5077, 0.1473, 0.7578], ["S", "2a", 0.184, 0.292, 0.3908], ["S", "2a", 0.1927, 0.0032, 0.1079], ["S", "2a", 0.276, 0.9823, 0.683], ["S", "2a", 0.2497, 0.5739, 0.0856], ["S", "2a", 0.2729, 0.2959, 0.8565], ["S", "2a", 0.2773, 0.7439, 0.4042], ["S", "2a", 0.2954, 0.623, 0.7284]], "relaxed_in": "r²SCAN", "starting_structure": "a calculated one from the Materials Project"}, "ground_state": {"method": "r²SCAN", "program": "dft", "energy_above_hull_meV_per_atom": 13, "magnetic_order": "none"}, "notes_on_the_results": {"notes": ["ε∞ is 5.24 and ε₀ is 12.4, and 1/ε∞ − 1/ε₀, as a mean over directions, is 0.109. The longitudinal polar modes that screen most lie between 11 and 53 meV. One mean stands for them only roughly.", "Electrons, at Γ: the conductivity mass is 0.67, and α uses ⟨√m⟩² = 0.63. Summed over the polar modes, α is 1.97, and with a mean phonon of 29 meV the length √(ħ/2mω) is 14.4 Å. The polaron is bound by 58.9 meV, and its mass is 0.97. Another valley at a point near k = (0.5, 0.46, 0.5), 0.12 eV further from the gap, is left out.", "Holes, at Γ: the conductivity mass is 1.0, and α uses ⟨√m⟩² = 0.95, over 2 bands. Summed over the polar modes, α is 2.42, and with a mean phonon of 29 meV the length √(ħ/2mω) is 11.8 Å. The polaron is bound by 72.4 meV, and its mass is 1.8. With the band's anisotropy, the coupling adds to the polaron's mass, to first order, as α = 2.85 would in a round band. The bands' mixing, which is left out, would make the polaron heavier. By direction and band, the masses run from about 0.29 to 2.6 or more, so one mass stands for them only roughly.", "Each band within 0.12 eV of an edge is calculated out to 0.4 Å⁻¹ from it, and interpolated smoothly between the calculated directions. The conductivity mass is from the carriers' mean squared speed in those bands, by Boltzmann's weights. Their kT is set to two fifths of the phonons' energy, so that a parabolic band's current would be carried at that energy.", "For the coupling and the range of masses, a band is taken as a parabola in each direction, which understates α and the polaron's mass where it flattens further out. Where it doesn't reach the phonons' energy, the parabola is fitted where it comes nearest to that, and is rough. In the coupling, a split-off band counts by its Boltzmann factor at 300 K, or is left out if it's over 0.04 eV away and flat in some direction. A polaron's mass is the conductivity mass times the factor that Feynman's whole solution gives for the ellipsoid that best fits its band."]}, "run_times": {"this_property": ["r²SCAN DFPT Γ-point phonons, permittivity and Born charges with their ground state (24 atoms, 24 k-points, further k-points of its own for the field's response): 3.7 min on 16 vCPUs (AMD EPYC).", "r²SCAN single point with band energies (24 atoms, 16 k-points, bands at 105 k-points): 77 s on 16 vCPUs (AMD EPYC).", "r²SCAN single point with band energies, 3 runs (24 atoms, 16 k-points): from 37 s (bands at 5 k-points) to 40 s (bands at 9 k-points) on 4 vCPUs (Intel Xeon), summing to 1.9 min.", "Together these used 87 vCPU-minutes."]}}